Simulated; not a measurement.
{"formula": "CdBeS2", "space_group": "I-42d", "property": "Pockels effect", "method": {"name": "r²SCAN perturbation theory for χ⁽²⁾, the Raman tensors, the Born charges and the vibrations at Γ, in a clamped cell at 0 K and at low optical frequency", "program": "The DFT code, with our own scripts for combining those by Veithen, Gonze and Ghosez's formula", "known_error": "In our tests on ten bulk crystals with gaps over 1.5 eV in r²SCAN, a main entry was typically 16% from the measured one and 0.6 to 1.3 times it, but three or four times off against films of AlN and GaN, and other entries were rougher."}, "notes": ["r is in Voigt's notation, with x, y and z along a, b and c. Symmetry gives the entries that aren't listed, and all change sign in the inverted crystal.", "Each largest value is over all polarisations of the light and directions of the field. The field's sense, which isn't given, is the one that makes r positive, and its parts' signs follow that.", "A field E changes the refractive index n by −n³rE/2.", "A direction in square brackets is a lattice vector's.", "The remaining notes are on the crystal's structure and ground state.", "The gap in r²SCAN is typically 20 to 30% too narrow, by our tests."], "structure": {"cell": {"a": 5.47, "c": 10.183}, "sites": [["Cd", "4a", 0, 0, 0], ["Be", "4b", 0, 0, 0.5], ["S", "8d", 0.3137, 0.25, 0.125]], "relaxed_in": "r²SCAN", "starting_structure": "a calculated one from the Alexandria database"}, "values": {"largest_r_pm_per_V": 2.11, "largest_n3r_pm_per_V": 27.3, "largest_n3r_over_the_permittivity_along_the_field_pm_per_V": 3.04, "of_the_largest_r": {"light_polarised": "along [110]", "field": "along c", "electrons_part_pm_per_V": 1.19, "ions_part_pm_per_V": 0.92, "clamped_permittivity_along_the_field": 8.98, "vibrations_that_give_most": [{"frequency_cm-1": 122, "part_pm_per_V": 1.52, "kinetic_energy": "50% on S, 35% on Cd and 14% on Be"}, {"frequency_cm-1": 300, "part_pm_per_V": -0.59, "kinetic_energy": "91% on S"}]}, "r_pm_per_V": {"r63": -2.11, "r41": -1.44}, "electrons_parts_pm_per_V": {"r63": -1.19, "r41": -1.28}, "ions_parts_pm_per_V": {"r63": -0.92, "r41": -0.15}, "refractive_indices_for_light_polarised": {"across c": 2.345, "along c": 2.26}}, "ground_state": {"method": "r²SCAN", "program": "dft", "energy_above_hull_meV_per_atom": 36, "magnetic_order": "none"}, "notes_on_the_results": {"notes": ["The electrons' response keeps r²SCAN's own gap, which is about 3.0 eV on its k-mesh, though a mesh can miss the band edges. The cell is clamped, as above its acoustic resonances, so the part that a piezoelectric strain adds is left out.", "The product n³r is largest for about the same light and field as r.", "The ratio of n³r to the clamped permittivity along the field is largest for about the same light and field as r."]}, "run_times": {"this_property": ["r²SCAN DFPT Raman tensors and χ⁽²⁾ with their ground state (8 atoms, 5×5×5 k-mesh, further k-points of its own for the field's response): 45 s on 16 vCPUs (AMD EPYC).", "r²SCAN DFPT Γ-point phonons, permittivity and Born charges with their ground state (8 atoms, 5×5×5 k-mesh, further k-points of its own for the field's response): 19 s on 16 vCPUs (AMD EPYC).", "Together these used 17 vCPU-minutes."]}}